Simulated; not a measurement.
{"material": "TiGe₂ on GaN(000-1)", "family": "contacts to nitride semiconductors", "design": {"semiconductor": "GaN", "face": "(000-1)", "contact": "TiGe2"}, "name": "TiGe₂ on GaN(000-1)", "semiconductor": "GaN", "semiconductor_face": "(000-1)", "contact": "TiGe2", "contact_structure": "C54", "contact_space_group": "Fddd", "spin": "none, so any magnetic order is left out", "terminating_element": null, "segregated_element": null, "method": "Periodic cells of alternating semiconductor and contact, each with two interfaces and its own orientation of the contact, which takes the strain. The learned potential PET-MAD chose each cell's endings and arrangement. Our DFT code then relaxed all but the semiconductor's middle in r²SCAN (PAW, 480 eV). A barrier joins r²SCAN's Fermi level to the bulk's HSE06 band edges through the electrostatic potential in that middle, with spin–orbit coupling in the valence edge. It is the named face's, and the interface energy is the mean of that face's and the opposite one's. The interface energy is against the bulk semiconductor and the strained contact, whose strain energy is the learned potential's, at the chemical potentials given, which are in the middle of any range that is left free, and against the pure element for any added atoms. That with no reservoir has each cell at the potentials that favour it least, of those that the two crystals allow. A relaxation has settled once its forces are under 0.12 eV/Å and the next step promises under 0.03 eV, or once they are under 0.35 eV/Å and two steps have gained under 0.03 eV.", "check_against_measurements": {"summary": "This method failed its comparison with measurements on such contacts. Against published electron barriers of 13 contacts on GaN and AlN, it was 1.16 eV off (root mean square), though studies of n-type and p-type layers differ by more than that among themselves. Within one study, the difference between two contacts was 1.00 eV off, which is worse than the 0.42 eV of predicting none. AlGaN₂, BN, most compounds and interface energies are unchecked. That comparison came before the search was made to favour stoichiometric faces, and a rerun of most of its cases was still worse than predicting none. The calculated gaps of GaN and AlN are 3.15 and 5.61 eV, against a measured 3.43 (Liu et al., MRS Proceedings) and 6.02 (Physical Review B 82, 075208, 2010). So these values are this method's, and aren't known to be a real contact's.", "properties": {}}, "notes": ["with one cell, the barrier is that of the arrangement found, and another search could give a different one", "on this polar face the barrier is rough, as the potential's slope in the semiconductor's middle is followed in a straight line to the face", "every interface is clean and at 0 K; the search lets the outer 3 to 4 Å of each crystal mix, which for a reactive metal can take up most or all of the contact, as that may be only 11 Å thick", "the search is short and can miss the lowest arrangement, and the barriers have no image lowering or band bending", "the k-mesh is shifted to leave out the zone's centre, so states at a band's very edge aren't sampled; a negative barrier means that the Fermi level lies in the band, and its size is rough", "VASP supplied the band edges' small steps from the k-mesh to the true extrema, and the spin–orbit shift", "in choosing the cells, any more or less N than a stoichiometric face has was priced at whichever end of the semiconductor's range of chemical potentials favours it least", "the search could add or remove outer atoms, so the element that meets the contact needn't be the one that usually ends this face"], "electron_barrier_eV": 0.84, "hole_barrier_eV": 2.32, "hse06_band_gap_eV": 3.15, "interface_energy_J_per_m2": 1.5, "interface_energy_with_no_reservoir_J_per_m2": 1.82, "values_are": "means over the cells", "cells_without_a_result": 0, "barrier_standard_error_eV": 0.27, "barrier_standard_error_is": "from the 0.27 eV by which such a contact's cells usually scatter", "chemical_potentials_against_the_elements_eV": {"Ga": -0.65, "N": -0.65, "Ti": -0.6, "Ge": -0.3}, "cells": [{"contact_face": "(001)", "contact_strains_percent": [-2.1, -3.3], "area_angstrom2": 61.6, "formula": "Ga62Ge40N63Ti23", "electron_barrier_eV": 0.84, "hole_barrier_eV": 2.32, "interface_energy_J_per_m2": 1.5, "rough_electron_barrier_at_the_opposite_face_eV": 1.08, "k_mesh": [4, 4, 1], "largest_force_eV_per_angstrom": 0.084, "relaxation_settled": true, "thickest_mixed_layer_angstrom": 0.7, "contact_atoms": 63, "contact_atoms_over_3.6_angstrom_from_the_semiconductors": 45, "structure_from_the_learned_potential": {"lattice_angstrom": [[6.377, 5.523, 0.0], [-7.971, 2.761, 0.0], [4.342, 1.703, 39.461]], "species": ["Ti", "Ti", "Ge", "Ge", "Ge", "Ti", "Ge", "Ge", "Ge", "Ti", "Ti", "Ge", "Ge", "Ge", "Ge", "Ge", "Ti", "Ti", "N", "N", "Ga", "Ga", "Ga", "Ga", "Ga", "Ga", "Ga", "N", "N", "N", "N", "N", "N", "Ga", "Ga", "Ga", "Ga", "Ga", "N", "Ga", "Ga", "N", "N", "N", "N", "N", "Ga", "Ga", "Ga", "Ga", "Ga", "Ga", "Ga", "N", "N", "N", "N", "N", "N", "N", "Ga", "Ga", "Ga", "Ga", "Ga", "Ga", "Ga", "N", "N", "N", "N", "N", "N", "N", "Ga", "Ga", "Ga", "Ga", "Ga", "Ga", "Ga", "N", "N", "N", "N", "N", "N", "N", "Ga", "Ga", "Ga", "Ga", "Ga", "Ga", "Ga", "N", "N", "N", "N", "N", "N", "N", "Ga", "Ga", "Ga", "Ga", "Ga", "Ga", "Ga", "N", "N", "N", "N", "N", "N", "N", "Ga", "Ga", "Ga", "Ga", "Ga", "Ga", "Ga", "N", "N", "N", "N", "N", "N", "N", "Ga", "Ga", "Ga", "Ti", "Ga", "Ga", "Ga", "N", "N", "N", "N", "N", "N", "N", "Ge", "Ge", "Ge", "Ti", "Ti", "Ti", "Ge", "Ge", "Ti", "Ti", "Ge", "Ti", "Ge", "Ge", "Ge", "Ge", "Ge", "Ge", "Ge", "Ge", "Ge", "Ge", "Ge", "Ti", "Ti", "Ti", "Ti", "Ti", "Ti", "Ge", "Ge", "Ge", "Ge", "Ge", "Ge", "Ge", "Ge", "Ge", "Ge", "Ge", "Ge", "Ti", "Ti", "Ti"], "cartesian_positions_angstrom": [[2.137, 2.631, -15.601], [-2.638, 1.7, -15.487], [-3.202, 4.487, -15.514], [0.078, 0.828, -15.541], [-5.314, 2.613, -15.508], [-1.006, 6.337, -15.428], [-0.576, 3.568, -15.523], [4.256, 4.376, -15.452], [1.648, 5.346, -15.382], [5.427, 5.529, -13.399], [-4.237, 3.488, -13.374], [-1.547, 2.592, -13.263], [-2.456, 5.524, -13.238], [1.198, 1.934, -13.222], [2.617, 6.414, -13.104], [-0.087, 7.251, -12.922], [0.246, 4.596, -13.317], [3.003, 3.841, -13.168], [-0.007, 3.698, -10.118], [3.188, 3.677, -10.153], [-1.594, 2.75, -10.719], [-1.542, 8.237, -10.711], [-4.819, 2.718, -10.706], [3.191, 5.551, -10.696], [-3.151, 5.514, -10.671], [0.005, 5.59, -10.697], [1.572, 2.739, -10.75], [-1.563, 0.905, -10.09], [-3.198, 3.666, -10.101], [-6.378, 3.687, -10.024], [1.612, 6.438, -9.987], [-1.603, 6.426, -9.98], [1.591, 2.77, -7.486], [-1.578, 0.91, -8.097], [-3.197, 3.67, -8.097], [-6.377, 3.681, -8.075], [1.598, 6.44, -8.052], [-1.594, 6.438, -8.045], [-1.593, 2.758, -7.493], [3.184, 3.679, -8.105], [-0.002, 3.69, -8.114], [-3.205, 5.512, -7.477], [3.203, 5.512, -7.475], [0.002, 5.513, -7.449], [-4.782, 2.762, -7.454], [6.38, 5.522, -7.45], [-4.781, 2.762, -5.495], [-3.194, 5.519, -5.504], [-1.593, 2.761, -5.514], [0.001, 5.517, -5.493], [0.001, 0.003, -5.493], [1.594, 2.765, -5.51], [3.195, 5.519, -5.505], [-6.375, 3.686, -4.877], [3.187, 3.68, -4.879], [-3.185, 3.68, -4.879], [-1.597, 6.441, -4.879], [-1.596, 0.923, -4.878], [-0.002, 3.675, -4.878], [1.597, 6.439, -4.878], [-6.377, 3.682, -2.917], [3.188, 3.682, -2.917], [-3.188, 3.682, -2.917], [-1.594, 6.443, -2.917], [-1.594, 0.92, -2.917], [0.0, 3.682, -2.917], [1.594, 6.443, -2.917], [-4.783, 2.761, -2.277], [-3.188, 5.522, -2.277], [-1.594, 2.761, -2.277], [0.0, 5.522, -2.277], [0.0, 0.0, -2.277], [1.594, 2.761, -2.277], [3.188, 5.522, -2.277], [-4.783, 2.761, -0.32], [-3.188, 5.522, -0.32], [-1.594, 2.761, -0.32], [0.0, 5.522, -0.32], [0.0, 0.0, -0.32], [1.594, 2.761, -0.32], [3.188, 5.522, -0.32], [-6.377, 3.682, 0.32], [3.188, 3.682, 0.32], [-3.188, 3.682, 0.32], [-1.594, 6.443, 0.32], [-1.594, 0.92, 0.32], [0.0, 3.682, 0.32], [1.594, 6.443, 0.32], [-6.377, 3.682, 2.277], [3.188, 3.682, 2.277], [-3.188, 3.682, 2.277], [-1.594, 6.443, 2.277], [-1.594, 0.92, 2.277], [0.0, 3.682, 2.277], [1.594, 6.443, 2.277], [-4.783, 2.761, 2.917], [-3.188, 5.522, 2.917], [-1.594, 2.761, 2.917], [0.0, 5.522, 2.917], [0.0, 0.0, 2.917], [1.594, 2.761, 2.917], [3.188, 5.522, 2.917], [-4.786, 2.764, 4.862], [-3.189, 5.532, 4.857], [-1.588, 2.762, 4.86], [0.002, 5.52, 4.856], [0.001, 0.005, 4.867], [1.598, 2.767, 4.859], [3.186, 5.524, 4.857], [-6.38, 3.692, 5.519], [3.188, 3.688, 5.522], [-3.185, 3.688, 5.488], [-1.588, 6.442, 5.514], [-1.601, 0.919, 5.521], [0.006, 3.683, 5.519], [1.591, 6.44, 5.509], [-3.18, 3.692, 7.413], [1.585, 6.435, 7.445], [-1.581, 6.419, 7.446], [0.022, 3.681, 7.461], [-1.626, 0.919, 7.458], [3.177, 3.699, 7.465], [-6.37, 3.714, 7.462], [-4.769, 2.765, 8.034], [-1.59, 2.77, 8.074], [-3.193, 5.53, 8.084], [-1.6, 8.275, 8.103], [0.005, 5.513, 8.143], [3.163, 5.529, 8.15], [1.605, 2.781, 8.162], [-4.77, 2.782, 9.946], [-1.597, 2.782, 9.995], [-3.205, 5.52, 10.006], [-1.578, 8.266, 10.061], [0.034, 5.478, 10.1], [3.116, 5.549, 10.113], [1.617, 2.767, 10.145], [-6.387, 3.634, 10.534], [-1.605, 0.939, 10.616], [-3.195, 3.681, 10.62], [-1.593, 6.403, 10.703], [1.545, 6.544, 10.763], [-0.018, 3.633, 10.795], [3.234, 3.702, 10.807], [-3.213, 3.91, 12.613], [-1.63, 0.83, 12.659], [-1.428, 5.886, 12.683], [1.009, 7.248, 12.676], [3.91, 3.805, 12.762], [-0.485, 3.27, 12.79], [1.63, 4.85, 13.201], [1.098, 1.176, 13.1], [-3.013, 2.472, 14.958], [-1.516, 7.163, 15.021], [-3.628, 5.22, 15.058], [1.727, 3.307, 15.179], [3.824, 5.258, 15.088], [-5.568, 3.324, 15.118], [-0.971, 4.435, 15.11], [1.13, 6.19, 15.175], [-0.433, 1.642, 15.164], [-1.994, 3.412, 17.258], [2.793, 4.334, 17.315], [-6.797, 2.479, 17.288], [0.652, 2.477, 17.352], [-2.563, 6.182, 17.27], [-4.098, 1.597, 17.301], [-4.659, 4.33, 17.345], [0.118, 5.242, 17.364], [-1.48, 0.646, 17.334], [-2.277, 4.785, 19.506], [2.515, 5.72, 19.528], [0.928, 1.099, 19.532], [0.399, 3.855, 19.556], [5.186, 4.782, 19.525], [-4.377, 2.946, 19.535], [3.031, 2.954, 19.545], [-0.157, 6.638, 19.527], [-1.751, 2.052, 19.524], [-1.196, 5.674, 21.718], [-2.783, 1.142, 21.748], [2.002, 1.994, 21.789], [1.451, 4.787, 21.739], [-0.17, 0.219, 21.739], [-3.352, 3.871, 21.756], [4.106, 3.883, 21.726], [-5.466, 2.03, 21.723], [-0.66, 2.928, 21.759]]}, "structure_relaxed_in_r2scan": {"lattice_angstrom": [[6.377, 5.523, 0.0], [-7.971, 2.761, 0.0], [4.239, 1.572, 39.531]], "species": ["Ti", "Ti", "Ge", "Ge", "Ge", "Ti", "Ge", "Ge", "Ge", "Ti", "Ti", "Ge", "Ge", "Ge", "Ge", "Ge", "Ti", "Ti", "N", "N", "Ga", "Ga", "Ga", "Ga", "Ga", "Ga", "Ga", "N", "N", "N", "N", "N", "N", "Ga", "Ga", "Ga", "Ga", "Ga", "N", "Ga", "Ga", "N", "N", "N", "N", "N", "Ga", "Ga", "Ga", "Ga", "Ga", "Ga", "Ga", "N", "N", "N", "N", "N", "N", "N", "Ga", "Ga", "Ga", "Ga", "Ga", "Ga", "Ga", "N", "N", "N", "N", "N", "N", "N", "Ga", "Ga", "Ga", "Ga", "Ga", "Ga", "Ga", "N", "N", "N", "N", "N", "N", "N", "Ga", "Ga", "Ga", "Ga", "Ga", "Ga", "Ga", "N", "N", "N", "N", "N", "N", "N", "Ga", "Ga", "Ga", "Ga", "Ga", "Ga", "Ga", "N", "N", "N", "N", "N", "N", "N", "Ga", "Ga", "Ga", "Ga", "Ga", "Ga", "Ga", "N", "N", "N", "N", "N", "N", "N", "Ga", "Ga", "Ga", "Ti", "Ga", "Ga", "Ga", "N", "N", "N", "N", "N", "N", "N", "Ge", "Ge", "Ge", "Ti", "Ti", "Ti", "Ge", "Ge", "Ti", "Ti", "Ge", "Ti", "Ge", "Ge", "Ge", "Ge", "Ge", "Ge", "Ge", "Ge", "Ge", "Ge", "Ge", "Ti", "Ti", "Ti", "Ti", "Ti", "Ti", "Ge", "Ge", "Ge", "Ge", "Ge", "Ge", "Ge", "Ge", "Ge", "Ge", "Ge", "Ge", "Ti", "Ti", "Ti"], "cartesian_positions_angstrom": [[2.262, 2.749, -15.595], [-2.552, 1.84, -15.511], [-3.1, 4.636, -15.485], [0.187, 0.938, -15.555], [-5.222, 2.732, -15.52], [-0.906, 6.446, -15.434], [-0.449, 3.657, -15.563], [4.359, 4.516, -15.469], [1.758, 5.472, -15.424], [5.53, 5.641, -13.414], [-4.133, 3.548, -13.375], [-1.46, 2.699, -13.252], [-2.276, 5.631, -13.187], [1.296, 2.039, -13.227], [2.779, 6.415, -13.14], [0.061, 7.442, -12.967], [0.361, 4.716, -13.395], [3.19, 3.826, -13.132], [-0.019, 3.676, -10.089], [3.171, 3.675, -10.13], [-1.6, 2.722, -10.722], [-1.583, 8.208, -10.767], [-4.851, 2.726, -10.728], [3.165, 5.556, -10.691], [-3.18, 5.5, -10.708], [-0.021, 5.558, -10.773], [1.558, 2.723, -10.746], [-1.59, 0.891, -10.053], [-3.212, 3.651, -10.096], [-6.412, 3.667, -10.016], [1.576, 6.434, -10.001], [-1.614, 6.403, -9.994], [1.582, 2.76, -7.475], [-1.591, 0.9, -8.101], [-3.208, 3.661, -8.116], [-6.396, 3.668, -8.091], [1.578, 6.433, -8.078], [-1.603, 6.426, -8.078], [-1.605, 2.751, -7.475], [3.174, 3.672, -8.12], [-0.014, 3.681, -8.125], [-3.214, 5.503, -7.47], [3.184, 5.505, -7.465], [-0.01, 5.504, -7.442], [-4.794, 2.755, -7.45], [6.367, 5.508, -7.437], [-4.787, 2.757, -5.504], [-3.201, 5.513, -5.514], [-1.6, 2.756, -5.517], [-0.006, 5.512, -5.501], [-0.006, -0.006, -5.498], [1.587, 2.759, -5.517], [3.185, 5.513, -5.511], [-6.381, 3.68, -4.867], [3.181, 3.675, -4.869], [-3.191, 3.676, -4.868], [-1.604, 6.433, -4.867], [-1.602, 0.917, -4.868], [-0.006, 3.671, -4.867], [1.59, 6.436, -4.868], [-6.377, 3.682, -2.917], [3.188, 3.682, -2.917], [-3.188, 3.682, -2.917], [-1.594, 6.443, -2.917], [-1.594, 0.92, -2.917], [0.0, 3.682, -2.917], [1.594, 6.443, -2.917], [-4.783, 2.761, -2.277], [-3.188, 5.522, -2.277], [-1.594, 2.761, -2.277], [0.0, 5.522, -2.277], [0.0, 0.0, -2.277], [1.594, 2.761, -2.277], [3.188, 5.522, -2.277], [-4.783, 2.761, -0.32], [-3.188, 5.522, -0.32], [-1.594, 2.761, -0.32], [0.0, 5.522, -0.32], [0.0, 0.0, -0.32], [1.594, 2.761, -0.32], [3.188, 5.522, -0.32], [-6.377, 3.682, 0.32], [3.188, 3.682, 0.32], [-3.188, 3.682, 0.32], [-1.594, 6.443, 0.32], [-1.594, 0.92, 0.32], [0.0, 3.682, 0.32], [1.594, 6.443, 0.32], [-6.377, 3.682, 2.277], [3.188, 3.682, 2.277], [-3.188, 3.682, 2.277], [-1.594, 6.443, 2.277], [-1.594, 0.92, 2.277], [0.0, 3.682, 2.277], [1.594, 6.443, 2.277], [-4.783, 2.761, 2.917], [-3.188, 5.522, 2.917], [-1.594, 2.761, 2.917], [0.0, 5.522, 2.917], [0.0, 0.0, 2.917], [1.594, 2.761, 2.917], [3.188, 5.522, 2.917], [-4.787, 2.766, 4.872], [-3.188, 5.532, 4.867], [-1.589, 2.762, 4.87], [0.003, 5.522, 4.864], [0.002, 0.006, 4.878], [1.598, 2.765, 4.868], [3.188, 5.525, 4.866], [-6.38, 3.692, 5.518], [3.189, 3.689, 5.51], [-3.185, 3.69, 5.483], [-1.587, 6.444, 5.509], [-1.599, 0.92, 5.516], [0.006, 3.685, 5.506], [1.593, 6.443, 5.5], [-3.18, 3.697, 7.424], [1.59, 6.438, 7.451], [-1.582, 6.425, 7.459], [0.024, 3.688, 7.461], [-1.62, 0.92, 7.475], [3.177, 3.7, 7.468], [-6.373, 3.712, 7.485], [-4.764, 2.764, 8.03], [-1.586, 2.779, 8.053], [-3.194, 5.535, 8.076], [-1.601, 8.274, 8.091], [0.011, 5.518, 8.127], [3.164, 5.529, 8.132], [1.604, 2.788, 8.141], [-4.767, 2.781, 9.964], [-1.588, 2.793, 9.993], [-3.218, 5.538, 10.022], [-1.581, 8.274, 10.07], [0.048, 5.476, 10.109], [3.123, 5.538, 10.123], [1.613, 2.778, 10.157], [-6.393, 3.648, 10.461], [-1.598, 0.944, 10.546], [-3.19, 3.695, 10.606], [-1.575, 6.405, 10.666], [1.561, 6.545, 10.768], [-0.025, 3.636, 10.79], [3.226, 3.703, 10.807], [-3.123, 3.925, 12.608], [-1.672, 0.768, 12.663], [-1.441, 5.974, 12.677], [1.13, 7.208, 12.741], [3.86, 3.818, 12.853], [-0.524, 3.208, 12.829], [1.491, 4.773, 13.2], [1.024, 1.051, 13.151], [-3.026, 2.451, 14.935], [-1.514, 7.154, 15.036], [-3.626, 5.232, 15.076], [1.711, 3.27, 15.194], [3.804, 5.263, 15.121], [-5.56, 3.362, 15.127], [-0.968, 4.407, 15.1], [1.152, 6.185, 15.176], [-0.462, 1.573, 15.18], [-2.001, 3.402, 17.262], [2.776, 4.323, 17.346], [-6.786, 2.494, 17.311], [0.623, 2.463, 17.38], [-2.548, 6.158, 17.296], [-4.105, 1.581, 17.326], [-4.665, 4.323, 17.389], [0.116, 5.23, 17.397], [-1.474, 0.627, 17.407], [-2.274, 4.77, 19.524], [2.516, 5.701, 19.544], [0.922, 1.095, 19.566], [0.393, 3.854, 19.599], [5.181, 4.771, 19.577], [-4.376, 2.936, 19.573], [3.027, 2.939, 19.578], [-0.156, 6.628, 19.554], [-1.752, 2.034, 19.584], [-1.194, 5.678, 21.761], [-2.786, 1.117, 21.806], [2.012, 1.993, 21.823], [1.442, 4.79, 21.783], [-0.16, 0.202, 21.791], [-3.349, 3.863, 21.801], [4.101, 3.867, 21.775], [-5.476, 2.022, 21.782], [-0.662, 2.922, 21.818]]}}], "notes_on_the_results": {"notes": ["in cell 1 one or more of the contact's atoms have at least four N neighbours, as in their nitride, which the mixed layer's thickness can miss; the barrier is that of this reacted interface", "the search could add or remove atoms at the chemical potentials given, as if from a reservoir, and the interface energy includes what that gained; had the two crystals been their only source, with pure elements left over, the same cells would give 1.82 J/m², or less if those elements reacted in turn"]}, "run_times": ["structure search with the learned potential PET-MAD, 2 runs (184 to 188 atoms): 1,068 to 1,659 s each on 16 vCPUs (AMD EPYC).", "r²SCAN relaxation in our DFT code (188 atoms): 442 s on 16 vCPUs (AMD EPYC).", "r²SCAN single point in our DFT code (188 atoms): 1,650 s on 16 vCPUs (AMD EPYC)."]}